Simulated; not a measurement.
{"formula": "La2Ag2O2TeSe", "space_group": "P4mm", "property": "point defect", "of": {"defect": "F on O's site"}, "method": {"name": "DD-RSH-CAM supercell at one k-point, with the atoms held where r²SCAN left them after a search in PBEsol, and corrected for its size", "program": "VASP 6.6.1, with our DFT code for the band gap and the permittivities, and pydefect 0.10.1 for the correction", "known_error": "Seventeen donors' levels were 0.19 eV from measured ones on average, but the six deeper than 0.1 eV were 0.4 off and the worst 1.7."}, "notes": ["Charges from +1 to −1 were calculated, in a supercell of 64 atoms whose images lie 11.8 Å apart. There, at one mean-value k-point, away from Γ, VASP relaxed eleven defect structures with PBEsol, and then, with r²SCAN, the best at each charge that the defect held. A relaxation stops, often at its first step in the second functional, once it is predicted to gain under 4 meV more in the first or 8 meV in the second, and that gain is counted. One that runs out of steps may have up to 50 meV left. The size correction (after Kumagai and Oba) uses a static permittivity of 17 to 23 by axis.", "Only the nearest neighbours are listed, so longer bonds may be left out.", "The remaining notes are on the crystal's structure and ground state.", "r²SCAN puts Cu's and Ag's filled d levels too high, so such a compound's gap is typically 0.6 to 1.1 eV too narrow, and can close.", "With spin–orbit coupling a gap in r²SCAN is usually too narrow, so it needn't be nearer the real one than the gap without."], "structure": {"cell": {"a": 4.183, "c": 9.701}, "sites": [["Ag", "2c", 0.5, 0, 0], ["La", "1a", 0, 0, 0.3555], ["La", "1b", 0.5, 0.5, 0.5995], ["O", "2c", 0.5, 0, 0.4788], ["Te", "1a", 0, 0, 0.7943], ["Se", "1b", 0.5, 0.5, 0.1888]], "relaxed_in": "r²SCAN", "starting_structure": "a calculated one from the Open Quantum Materials Database"}, "values": {"host_band_gap_eV": 2.36, "stable_charges": [1, 0, -1], "transition_levels": [{"charges": "+1/0", "above_valence_band_eV": 2.35, "below_conduction_band_eV": 0.01, "kind": "shallow donor"}, {"charges": "0/-1", "above_valence_band_eV": 2.36, "below_conduction_band_eV": 0.01}]}, "ground_state": {"method": "r²SCAN", "program": "our DFT code", "energy_above_hull_meV_per_atom": 3, "magnetic_order": "none"}, "notes_on_the_results": {"notes": ["VASP then ran DD-RSH-CAM on three of the defect's structures and on the perfect cell, with the atoms held. Those are the states that were stable in r²SCAN or might become so, and the hybrid hasn't tested any other charge. The valence-band top is the perfect cell's highest level, moved by r²SCAN's step from its k-point to the true top, and the gap of 2.4 eV is DD-RSH-CAM's by our DFT code. These values leave out spin–orbit coupling, which narrows the ground state's gap by 0.19 eV. DD-RSH-CAM's share of exact exchange falls from 100% at short range to 14% at long range, which is the inverse of the crystal's electronic permittivity, and is half way between at 0.4 Å.", "As the Fermi level rises through the gap, the defect's charge goes from +1 to 0, then −1. (+1/0) is shallow: no deeper state of its electron was found, and a hydrogen-like model with a calculated band mass of 0.32 free-electron masses binds it by roughly 0.01 eV. (0/−1) lies 2.36 eV above the valence-band top and 0.01 eV below the conduction-band bottom.", "Counting from the valence-band top, the study from r²SCAN's energies, in HSE06's gap of 2.0 eV, has (+1/0) shallow, about 0.01 eV from the conduction-band bottom by a hydrogen-like model.", "At a charge of +1, it has 4 La at 2.53 Å and 4 O at 2.91 Å, where O had 4 La at 2.40 Å and 4 O at 2.96 Å. At a charge of −1, it has 4 La at 2.45 to 2.56 Å and 2 O at 2.85 Å, where O had 4 La at 2.40 Å and 2 O at 2.96 Å, and 2 Ag atoms have moved 0.7 to 0.8 Å off their sites.", "In DD-RSH-CAM some of the charge is in a band at a charge of 0, so that state is left out.", "These further numbers aren't settled. A state at a charge of 0 isn't counted, since some of the charge is in a band. If it is counted, then by DD-RSH-CAM's own states, at +1, 0 and −1, (+1/0) lies 0.12 eV inside the conduction band. The energy of so spread an electron depends on the cell. At its one k-point, the perfect crystal's lowest empty level lies 0.48 eV above the conduction-band bottom, and the electron gains up to 0.23 eV by exchange with itself.", "A shallow level's depth isn't the hybrid's own, since the model takes its mass and permittivity from the study in r²SCAN. The level (0/−1) lies so near the conduction-band bottom that the charge −1 may not be stable. In our tests on nine oxides of Zn, Cd or main-group metals, DD-RSH-CAM's gap was always wider than the measured one, by 0.7 eV on average. So this gap may be too wide, and levels may lie nearer one edge or both than is given."]}, "run_times": {"this_property": ["Our DFT code, r²SCAN DFPT permittivity and Born charges with their ground state (8 atoms, 100 k-points, further k-points of its own for the field's response): 84 s on 4 vCPUs (AMD EPYC).", "Our DFT code, RPA@r²SCAN dielectric matrix at one q-point with its ground state (8 atoms, 4 k-points, 708 empty bands, 150 eV screening cutoff): 8 s on 16 vCPUs (AMD EPYC).", "Our DFT code, DD-RSH-CAM single point (8 atoms, 64 k-points): 40 s on 16 vCPUs (AMD EPYC).", "Our DFT code, DD-RSH-CAM's screened stand-in single point with band energies (8 atoms, 64 k-points, bands at 1 k-point): 59 s on 16 vCPUs (AMD EPYC).", "Our DFT code, r²SCAN single point (8 atoms, 64 k-points): 11 s on 4 vCPUs (AMD EPYC).", "Our DFT code, HSE06 single point with band energies (8 atoms, 64 k-points, bands at 1 k-point): 46 s on 16 vCPUs (AMD EPYC).", "Our DFT code, r²SCAN single point with band energies (8 atoms, 147 k-points, bands at 4 k-points): 12 s on 4 vCPUs (AMD EPYC).", "Our DFT code, r²SCAN DFPT Γ-point phonons, permittivity and Born charges with their ground state (8 atoms, 100 k-points, further k-points of its own for the field's response): 39 s on 16 vCPUs (AMD EPYC).", "pydefect, finite-size charge corrections, 16 runs: 2 s each on 4 vCPUs, summing to 32 s.", "Its runs, timed or not, include those on the perfect crystal, and the semilocal search for the defect's structures."]}}